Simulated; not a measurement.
{"formula": "TaNbS4", "space_group": "P-6m2", "property": "magnetic ground state among collinear orders", "method": {"name": "r²SCAN+rVV10", "program": "dft", "known_error": "On metals with no moment on V to Ni or in an f shell in our tests, it told rightly whether a magnet has a net moment or is an antiferromagnet in 4 of 7, gave moments to 7 of 18 that have no magnetic order, and made weak magnets' moments several times too large. Its competing phases and elements may have used any of our builds. Put on one zero, their energies agreed within 0.13 meV per atom in nine of ten, but about one magnetic run in fifty ended in another state."}, "notes": ["The moments are spins alone, and a site's is that within a sphere whose radius is about 0.4 of its atom's shortest bond.", "The values with spin–orbit coupling rest on a further run, with no atom moved and the spins started along c. All the others leave it out.", "r²SCAN+rVV10 can give a metal moments that are too large, or that the real one lacks, and can choose the wrong order."], "caution": "Some of these results are doubtful; see the notes after them.", "values": {"magnetic_order": "ferromagnetic", "kind_of_order_is_decided_in_this_method": false, "net_moment_μB_per_formula_unit": 1.53, "magnetisation_T": 0.15, "site_moments_μB": {"Ta": 0.32, "Nb": 0.44}, "spin_polarisation_at_fermi_level_percent": -52, "with_spin_orbit": {"sizes_of_spin_moments_μB": {"Ta": 0.29, "Nb": 0.44}, "net_spin_moment_μB_per_formula_unit": 1.46}, "without_it_on_the_same_k_points": {"sizes_of_spin_moments_μB": {"Ta": 0.33, "Nb": 0.44}, "net_spin_moment_μB_per_formula_unit": 1.55}, "list_of_orders": [{"order": "parallel spins", "energy_meV_per_magnetic_atom": 0}, {"order": "spins opposed in half of the Nb–Ta pairs at 6.45 Å", "energy_meV_per_magnetic_atom": 1.5}, {"order": "Nb opposed to Ta (spins opposed in all of the Nb–Ta pairs at 6.45 Å)", "energy_meV_per_magnetic_atom": 4.4}, {"order": "another order (0.1 μB on Nb)", "energy_meV_per_magnetic_atom": 13.4}]}, "structure": {"cell": {"a": 3.335, "c": 12.322}, "sites": [["Ta", "1a", 0, 0, 0], ["Nb", "1d", "1/3", "2/3", 0.5], ["S", "2g", 0, 0, 0.3733], ["S", "2h", "1/3", "2/3", 0.126]], "relaxed_in": "r²SCAN+rVV10", "starting_structure": "a calculated one from the Open Quantum Materials Database"}, "ground_state": {"method": "r²SCAN+rVV10", "program": "dft", "energy_above_hull_meV_per_atom": 7}, "notes_on_the_results": {"notes": ["By their coarse meshes of k-points, the list's energies can be several meV off.", "The polarisation is averaged over about 0.1 eV, and is negative since it favours the minority spin.", "The crystal lies 7 meV per atom above another structure of this formula, one from our own calculations in space group Pm.", "The magnetic order is undecided, since the lowest states are too close to rank with confidence. One of them has opposed spins and no net moment, and the values are for another.", "This is the lowest state found from ten collinear starts. The list's distances and energies, per Ta or Nb atom, are from rougher runs with fewer k-points, on the structure relaxed from parallel spins. With the two compared states relaxed and with the full k-points, the best other state lies 1.5 meV per Ta or Nb atom higher. The list leaves out the state without moments, which lies at +35.", "It isn't a half-metal: the minority spin has a gap of 0.23 eV, but the Fermi level lies 0.25 eV above it."]}}